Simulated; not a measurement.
{"formula": "CrSeS", "space_group": "R3m", "property": "magnetic ground state among collinear orders", "method": {"name": "r²SCAN+rVV10", "program": "dft", "known_error": "On metals of V to Ni other than oxides and halides in our tests, it told rightly whether a magnet has a net moment or is an antiferromagnet in 82 of 96, made strong magnets' net moments 14% too large on average, and gave moments to 13 of 22 that have no magnetic order. Its competing phases and elements may have used any of our builds. Put on one zero, their energies agreed within 0.13 meV per atom in nine of ten, but about one magnetic run in fifty ended in another state."}, "notes": ["The moments are spins alone, and a site's is that within a sphere whose radius is about 0.4 of its atom's shortest bond.", "The polarisation is averaged over about 0.1 eV.", "Moments that are too large can reverse the polarisation's sign, as they do in iron.", "In our tests, without rVV10, r²SCAN made most magnetic metals' net moments too large, a few by over half. A weak moment can be several times too large, and even a large one may not be real.", "Without a U, r²SCAN+rVV10 can turn an insulating sulfide or selenide with moments into a metal, as r²SCAN did GaV₄S₈ in our tests, though most such metals had no gap in HSE06 either."], "caution": "Some of these results are doubtful; see the notes after them.", "structure": {"cell": {"a": 3.383, "c": 17.74}, "sites": [["Cr", "3a", 0, 0, 0], ["Se", "3a", 0, 0, 0.2433], ["S", "3a", 0, 0, 0.7374]], "relaxed_in": "r²SCAN+rVV10", "starting_structure": "a calculated one from the Alexandria database"}, "values": {"magnetic_order": "ferromagnetic", "kind_of_order_is_decided_in_this_method": true, "net_moment_μB_per_formula_unit": 2.23, "magnetisation_T": 0.44, "site_moments_μB": {"Cr": 2.48, "Se": -0.24, "S": -0.18}, "spin_polarisation_at_fermi_level_percent": 63, "list_of_orders": [{"order": "parallel spins", "energy_meV_per_magnetic_atom": 0}, {"order": "spins opposed in none of the Cr–Cr pairs at 3.38 Å, none at 5.86 Å and half at 6.23 Å", "energy_meV_per_magnetic_atom": 9.5}, {"order": "spins opposed in none of the Cr–Cr pairs at 3.38 Å, none at 5.86 Å and all at 6.23 Å", "energy_meV_per_magnetic_atom": 19.2}, {"order": "spins opposed in 2/3 of the Cr–Cr pairs at 3.38 Å, 1/3 at 5.86 Å and 1/3 at 6.23 Å", "energy_meV_per_magnetic_atom": 58}]}, "ground_state": {"method": "r²SCAN+rVV10", "program": "dft", "energy_above_hull_meV_per_atom": 120}, "notes_on_the_results": {"notes": ["By their coarse meshes of k-points, the list's energies can be several meV off.", "The crystal's relaxation began in space group Cm with 3 atoms in the primitive cell, and ended within 0.03 Å of the higher symmetry of space group R3m.", "This is the lowest state found from 13 collinear starts. The list's distances and energies, per Cr, are from rougher runs with fewer k-points, on the structure relaxed from parallel spins. With the two compared states relaxed and with the full k-points, the best other state of short period (spins opposed in none of the pairs at 3.38 Å, none at 5.86 Å and all at 6.23 Å) lies 18.8 meV per Cr higher. An order that turns over less often, as with two layers up and two down, or unevenly, as with one spin in four, lies closer to parallel spins, at +8.2 meV per Cr with the full k-points, but isn't counted as the best other state. The list leaves out further states, from +64 up."]}}